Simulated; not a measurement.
{"formula": "Gd2ReO5", "space_group": "I4/m", "property": "relaxed structure and formation energy", "method": {"name": "r²SCAN", "program": "our DFT code", "known_error": "On oxides and halides in our tests, it missed measured formation enthalpies by 0.07 eV per atom and volumes by 1% on average. Its competing phases and elements may have used any of our builds. Put on one zero, their energies agreed within 0.13 meV per atom in nine of ten, but about one magnetic run in fifty ended in another state."}, "notes": ["A learned potential took the relaxation's first steps, and DFT finished it. No distortion of lower symmetry was looked for, except any that an order of spins or orbitals brings, so the crystal may be unstable against one.", "The values with spin–orbit coupling rest on a further run, with no atom moved and the spins started along c. All the others leave it out. In our tests on six compounds, our DFT code and VASP differed by 0.01 eV per atom on average in the coupling's effect on the formation energy.", "The hull is built from a list of measured and predicted phases of these elements, in the same method. Most of those were relaxed by a learned potential and then loosely by DFT, which in a few left the potential's cell as it was.", "In our tests the cohesive energies of 22 transition metals missed by 0.4 eV per atom on average, and a compound carries its elements' errors in proportion.", "A label such as O1 counts that element's sites, in the structure's order.", "The formation energy is relative to ferromagnetic hcp Gd, hcp Re and O₂ molecules.", "The gap in r²SCAN is typically 20 to 30% too narrow, by our tests.", "With spin–orbit coupling a gap in r²SCAN is usually too narrow, so it needn't be nearer the real one than the gap without.", "r²SCAN can choose the wrong magnetic order, or give one to a crystal that really has none."], "values": {"formation_energy_eV_per_atom": -3.012, "energy_above_hull_meV_per_atom": 7, "cohesive_energy_eV_per_atom": 6.74, "band_gap_eV": 1.32, "gap_is_direct": false, "least_direct_gap_eV": 1.36, "density_g_per_cm3": 8.89, "volume_Å3_per_atom": 13.57, "magnetic_order": "antiferromagnetic", "kind_of_order_is_decided_in_this_method": true, "net_moment_μB_per_formula_unit": 0.0, "formation_energy_with_spin_orbit_eV_per_atom": -3.002, "band_gap_with_spin_orbit_eV": 1.17, "dimensions_of_bonding": 3, "is_polar": false, "nearest_neighbours_Å": {"Re–O": 1.91, "Gd–O": 2.3}, "neighbours": {"Gd": "8 O at 2.30 to 2.50 Å [GdO₈ cube]", "Re": "4 O at 1.91 Å and 1 Re at 2.22 Å [ReO₄, all to one side, with angles of 88 and 157°]", "O1": "4 Gd at 2.30 Å", "O2": "1 Re at 1.91 Å and 3 Gd (1 at 2.42, 1 at 2.49 and 1 at 2.50 Å)"}, "shortest_distances_of_other_pairs_Å": {"Gd–Re": 3.42, "Gd–Gd": 3.59}, "lowest_mixture_of_other_formulas": [{"formula": "Gd5Re2O12", "space_group": "C2/m", "share_of_atoms": 0.95, "formation_energy_eV_per_atom": -3.096, "structure_is_by_analogy": true}, {"formula": "ReO2", "space_group": "Pbcn", "share_of_atoms": 0.037, "formation_energy_eV_per_atom": -1.644, "structure_is_from": "the Materials Project"}, {"formula": "Re", "share_of_atoms": 0.013}], "energy_above_that_mixture_meV_per_atom": -9}, "measured": ["Measured on Gd2ReO5 (P4/n): volume 13.13 Å³/atom (diffraction)."], "structure": {"cell": {"a": 8.666, "c": 5.78}, "sites": [["Gd", "8h", 0.1035, 0.3209, 0], ["Re", "4e", 0, 0, 0.308], ["O", "4d", 0, 0.5, 0.25], ["O", "16i", 0.0979, 0.8071, 0.2406]], "relaxed_in": "r²SCAN", "before_relaxation": {"source": "a guess, made by putting other elements into another crystal's structure, and relaxing or resizing it with learned potentials", "space_group": "I4/m", "cell": {"a": 8.671, "c": 5.799}, "sites": [["Gd", "8h", 0.1056, 0.3222, 0], ["Re", "4e", 0, 0, 0.3081], ["O", "4d", 0, 0.5, 0.25], ["O", "16i", 0.0982, 0.806, 0.2389]]}}, "notes_on_the_results": {"notes": ["Through its 8 O, Gd shares edges with 9 Gd and 2 Re, and corners with 2 Re. Through its 4 O, Re shares edges with 4 Gd, and corners with 4 Gd.", "The crystal lies 7 meV per atom above another structure of this formula, a measured one (COD 1521237) in space group P4/n. That structure has a formation energy of −3.019 eV per atom and 13.1 Å³ per atom, and is listed with 32 atoms in its primitive cell. On its own mesh of k-points, that structure's gap is 1.2 eV in r²SCAN (a full calculation may find another magnetic order, and a gap that differs by about 1 eV).", "The relaxed crystal is itself among the listed phases, one built by analogy with a form of La₂ReO₅.", "The band gap is indirect, from a point near k = (0.48, 0.49, 0.43) to Γ. The least direct gap lies at a point near k = (0.47, 0.47, 0.48). Here k is in the reciprocal axes of the conventional cell."]}, "run_times": {"relaxation_and_ground_state": ["The learned potential PET-OMat, first guess at the structure, which DFT may not use (16 atoms): 7 s on 4 vCPUs (AMD EPYC).", "Our DFT code, r²SCAN single point, 8 runs (spin-polarised): from 10 s (16 atoms, 45 k-points, light settings) to 25 s (32 atoms, 24 k-points, light settings) on 4 vCPUs (Intel Xeon), summing to 2.4 min.", "Our DFT code, r²SCAN single point, 7 runs (spin-polarised): from 14 s (32 atoms, 24 k-points, light settings) to 39 s (16 atoms, 180 k-points) on 16 vCPUs (Intel Xeon), summing to 2.6 min.", "Our DFT code, r²SCAN relaxation (16 atoms, 45 k-points, spin-polarised, 6 steps): 13 s on 16 vCPUs (Intel Xeon).", "Our DFT code, r²SCAN single point with band energies, 3 runs (16 atoms, 180 k-points, spin-polarised): from 41 s (bands at 79 k-points) to 70 s (bands at 51 k-points) on 16 vCPUs (Intel Xeon), summing to 2.6 min.", "Our DFT code, r²SCAN single point with band energies (16 atoms, 32 k-points, bands at 14 k-points, spin-polarised): 26 s on 4 vCPUs (Intel Xeon).", "Our DFT code, r²SCAN+SOC single point with band energies, 2 runs (16 atoms, 32 k-points): 16 s (with a search for the band edges over many further k-points) and 31 s (bands at 14 k-points) on 16 vCPUs.", "Together these used 1.8 vCPU-hours."]}}